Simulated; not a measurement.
{"formula": "Th4CmO10", "space_group": "I4/mmm", "property": "Bader charges", "method": {"name": "r²SCAN, with Bader's analysis of the density", "program": "our DFT code", "known_error": "In our tests on over 100 crystals, our DFT code's and VASP's mean charges of an element differed by 0.01 e in the median, and by about 0.3 e at most, in perchlorates, where our DFT code's match a calculation with all the electrons."}, "notes": ["Sites are numbered by element in the order of the structure's list, and are given only where an element's atoms differ by 0.05 e or more.", "A Bader charge is not an oxidation state: in a salt it's usually smaller, and in an alloy it also counts how the atoms share the space.", "Our own script averages the atoms' charges, and gives any maximum of the density on a bond between two like atoms of a non-metal or metalloid to those atoms.", "The values leave out spin–orbit coupling.", "The remaining notes are on the crystal's structure and ground state.", "Nearly all the compounds of Cm from which the hull is built are copies of like elements' compounds, so a missing competing phase is likelier than usual.", "A partly filled 5f shell has several states in r²SCAN, and a calculation can end in one that is up to 0.1 eV per atom above the lowest, with another gap and another ranking of the magnetic orders.", "The ground state's moments on curium are the spins alone, without the orbital moments that spin–orbit coupling brings. The real moments on curium, and their order, may be quite different, or they may vanish.", "r²SCAN puts the filled 5f levels of curium too high and the empty ones too low, so the real gap may be much wider than r²SCAN's, as it was by 1.5 to 2 eV in our tests of three dioxides.", "r²SCAN can choose the wrong magnetic order, or give one to a crystal that really has none."], "values": {"mean_charges_e": {"Th": 2.77, "Cm": 2.35, "O": -1.34}, "charges_of_unlike_sites_e": {"O1": -1.39, "O2": -1.29, "O3": -1.38}, "mean_basin_volumes_Å3": {"Th": 17.0, "Cm": 15.4, "O": 13.2}}, "structure": {"cell": {"a": 3.938, "c": 27.794}, "sites": [["Th", "4e", 0, 0, 0.1994], ["Th", "4e", 0, 0, 0.4019], ["Cm", "2a", 0, 0, 0], ["O", "4d", 0, 0.5, 0.25], ["O", "8g", 0, 0.5, 0.0483], ["O", "8g", 0, 0.5, 0.1489]], "relaxed_in": "r²SCAN", "starting_structure": "a guess, made by putting other elements into another crystal's structure, with its cell estimated from like compounds, by learned potentials and a fit to DFT's volumes"}, "ground_state": {"method": "r²SCAN", "program": "our DFT code", "energy_above_hull_meV_per_atom": 12, "magnetic_order": "antiferromagnetic"}, "run_times": {"this_property": ["Our DFT code, r²SCAN single point with Bader charges (30 atoms, 200 k-points, spin-polarised): 2.3 min on 16 vCPUs (Intel Xeon)."]}}